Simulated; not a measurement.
{"formula": "Sc4CN", "space_group": "P2/m", "property": "surface energy and work function", "of": {"face": "(1 0 0)", "termination": "2 Sc, with CN at 1.23 Å beneath it as cut"}, "method": {"name": "r²SCAN on a slab", "program": "dft", "known_error": "In our r²SCAN tests on four faces of Fe and Ni, work functions were 0.25 to 1.0 eV too low, and Fe's mean surface energy matched measurement; other magnets' are untested."}, "notes": ["The slab was started in the crystal's magnetic order, and no other was tried at the face.", "The surface stress is rough: in our test on one face of a metal, it went from 0.8 to 1.9 N/m with the mesh and the thickness.", "The cut breaks 32.2 Sc–Sc (3.55 to 3.56 Å) bonds per nm², for the two new faces together.", "The slab is bare and stoichiometric. A learned potential (PET-OMat) chose its cut and starting positions, from which r²SCAN relaxed it. A reconstruction may have been missed, and no other thickness was tried."], "caution": "The crystal's structure or ground state is in some doubt; see the notes after the results.", "values": {"surface_energy_J_per_m2": 1.17, "work_function_eV": 3.76, "tensile_surface_stress_averaged_over_directions_N_per_m": 0.0, "outer_atoms_move_out_from_slab_middle_A": {"Sc": -0.04}}, "structure": {"cell": {"a": 5.471, "b": 3.281, "c": 5.672, "beta": 90.06}, "sites": [["Sc", "2m", 0.2231, 0, 0.3356], ["Sc", "2n", 0.2266, 0.5, 0.8309], ["C", "1a", 0, 0, 0], ["N", "1f", 0, 0.5, 0.5]], "relaxed_in": "r²SCAN", "starting_structure": "a calculated one from the Alexandria database", "slab": {"atoms": 12, "thickness_A": 10.9, "surface_cell": {"a": 3.28, "b": 5.67, "gamma": 90.0}}}, "ground_state": {"method": "r²SCAN", "program": "dft", "energy_above_hull_meV_per_atom": 31, "magnetic_order": "antiferromagnetic"}, "notes_on_the_results": {"notes": ["The remaining notes are on the crystal's structure and ground state.", "Only some starts reach its moments, and DFT often gives such a metal moments that the real one lacks, so this one's may not be real."]}, "run_times": {"this_property": ["The learned potential PET-OMat, first guess at the structure, which DFT may not use (6 atoms): 10 s on 4 vCPUs (AMD EPYC).", "The learned potential PET-OMat, screening and relaxations of candidate slabs, 3 runs (at most 96 atoms): from 42 s (1 face) to 75 s (13 faces) on 16 vCPUs, summing to 2.9 min.", "r²SCAN relaxation in a fixed cell (12 atoms, 77 k-points, spin-polarised, cell with vacuum, 4 steps): 81 s on 4 vCPUs (Intel Xeon 6975P-C).", "r²SCAN single point, 2 runs (spin-polarised): 1.9 min (6 atoms, 2,295 k-points) and 4.0 min (12 atoms, 170 k-points, cell with vacuum) on 4 vCPUs.", "r²SCAN single point (6 atoms, 2,040 k-points, spin-polarised): 61 s on 16 vCPUs (AMD EPYC).", "r²SCAN single point (6 atoms, 2,023 k-points, spin-polarised): 5 s on one H100 GPU.", "r²SCAN relaxation in a fixed cell, 2 runs (spin-polarised, cell with vacuum): 1.9 min (18 atoms, 55 k-points, 5 steps) and 2.7 min (30 atoms, 33 k-points, 6 steps) on 16 vCPUs.", "r²SCAN single point, 2 runs (spin-polarised, cell with vacuum): 76 s (18 atoms, 119 k-points) and 5.0 min (30 atoms, 85 k-points) on 16 vCPUs (AMD EPYC).", "Together these used 4.4 vCPU-hours and 5 s of an H100.", "These runs were for 3 cuts of its faces together."]}}